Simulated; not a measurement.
{"property": "XPS core-level shifts at a defect", "host": "β-Ga₂O₃", "formula": "Ga2O3", "space_group": "C2/m", "defect": "Al on a site of Ga next to In on a site of Ga", "symbol": "Al_Ga–In_Ga(0)", "charge": 0, "series": ["Core-level shifts of Al in β-Ga₂O₃", "Core-level shifts of In in β-Ga₂O₃", "Core-level shifts of the host's atoms around a guest on a site of Ga next to In on a site of Ga in β-Ga₂O₃"], "method": "Every value is calculated by DFT, and not measured, in the plane-wave PAW program VASP 6.6.1. The cell has 170 sites, on a lattice from r²SCAN in our DFT code, with one mean-value k-point, a cutoff of 410 eV, a finer grid for the density than usual and the PAW files Al_GW, Ga_d_GW, In_d and O. The start is the lowest state of this charge in an earlier search of many sites, shapes and spins, in r²SCAN and HSE06. Its relaxation is in the meta-GGA r²SCAN, as a closed shell. That state's bonds, charges and core levels are used to choose at most three atoms, within 5.5 Å of the defect. On that structure, r²SCAN, the screened hybrid HSE06 and the GGA PBEsol give each one's binding energy as the difference of two total energies (ΔSCF), without and with a whole core hole. Its electron leaves the cell, the valence electrons relax, and the atoms and the other core electrons are held. The hole has no spin, and there is no spin–orbit coupling. Such an energy holds a constant of the PAW file, so only its shift is given, from a reference in the same supercell. Our own code aligns each cell with the perfect one by its far atoms' core levels, and takes out the potential of a charged defect's images, as Kumagai and Oba's point charges (Phys. Rev. B 89, 195205) in the crystal's calculated static permittivity. Bader charges are from critic2, with the smooth valence density summed in the whole density's basins, so they can differ from all-electron ones. The warm-ups start from neutral atoms' density, which in a charged cell draws a harmless warning from VASP's mixer (BRMIX).", "definitions": "A positive shift is to a higher binding energy. It's that between two peaks of one sample, with one Fermi level, in the limit of few defects. A defect that moves the Fermi level also moves all the peaks together, which isn't counted. A charged defect's own potential is counted, with no screening by free carriers or by a nearby defect of the other sign. The initial-state part is from the Kohn–Sham core level in the ground state, and the screening part is the rest, which is negative where the electrons screen the hole better than at the reference. The final state is the one that an SCF with a closed shell reached, and there are no satellites, widths or intensities. Few atoms lie beside a dilute defect, so a shift doesn't show that its peak could be seen. A small v is a vacancy.", "lab_check": "This method missed its lab check, whose mark was a mean miss of 25%. On 36 shifts of a host's atom with one or two known bonds changed, r²SCAN's mean miss was 0.63 eV, or 56% of the measured shifts' mean size (59% in HSE06 and 52% in PBEsol). Of the 34 that were measured at 0.3 eV or more, it gave 33 the right sign and 1 almost no shift, but it gave the smaller shift of Si–H in silicon the wrong sign. All are lines of O, C, Si, Ge or As, so no metal's line was checked, and none was measured at a lone defect in a bulk crystal. They are of the same bond at a surface, at an interface or in a film, where its strain, screening and charge differ. Our shift was too large in 13 of the 14 where our defect was charged (mostly O–H), and too small in 15 of the 22 where it was neutral. On 6 shifts between two forms of a guest, mostly in heavily doped or implanted samples, r²SCAN's mean miss was 2.55 eV (89%), with every sign right. Most of that miss is from two shifts in SiO₂ between forms of opposite charge, which it made about 2.5 times too large.", "known_error": "In our tests in r²SCAN, a cell about twice as large moved 35 shifts at 16 charged defects by a mean 0.02 eV (1.5% of their mean size) and at most 0.08, and 12 shifts at 6 neutral ones by a mean 0.04 eV (6%) and at most 0.15, at a deep defect in silicon. A cutoff of 600 eV with harder PAW files for the light elements moved 20 shifts by a mean 0.01 eV (0.7%). Like atoms' core levels in the perfect cells differ by up to 0.04 eV, and mostly by under 0.01, so a shift of under 0.1 eV means little. Searching 61 defects again, with three times the random moves, found a lower state at 7 of their 183 stable charges (4%).", "notes": ["In our tests on a few gas molecules, the frozen core of this PAW file for Al put two Al 2p shifts a mean 0.15 eV (12%) off all-electron ΔSCF's in PySCF."], "lines": [{"line": "Al 2p", "atom": "Al1", "which": "the defect's own Al", "neighbours_in_r²SCAN": "6 O at 1.86 to 2.00 Å", "Bader_charge_in_r²SCAN_e": 2.53, "against": "the line of Al_Ga(0) in the same crystal", "shift_eV": {"r²SCAN": -0.05, "HSE06": -0.05, "PBEsol": -0.05}, "agreement_between_methods": "The three methods agree that it's within 0.1 eV of zero. They span 0.00 eV.", "parts_in_r²SCAN_eV": {"initial_state": -0.05, "screening": 0.0}, "alignment_and_images_included_in_r²SCAN_eV": 0.07, "reference_sites_in_r²SCAN": [{"neighbours": "6 O at 1.88 to 2.00 Å", "Bader_charge_e": 2.53}]}, {"line": "In 3d", "atom": "In2", "which": "the defect's own In", "neighbours_in_r²SCAN": "6 O at 2.07 to 2.21 Å", "Bader_charge_in_r²SCAN_e": 1.97, "against": "the line of In_Ga(0) in the same crystal", "shift_eV": {"r²SCAN": 0.03, "HSE06": 0.03, "PBEsol": 0.03}, "agreement_between_methods": "The three methods agree that it's within 0.1 eV of zero. They span 0.00 eV.", "parts_in_r²SCAN_eV": {"initial_state": 0.02, "screening": 0.01}, "alignment_and_images_included_in_r²SCAN_eV": -0.01, "reference_sites_in_r²SCAN": [{"neighbours": "6 O at 2.07 to 2.20 Å", "Bader_charge_e": 1.97}]}, {"line": "O 1s", "atom": "O3", "which": "the O whose bonds the defect changes most, or one of several such, which is on or near a site of its own, 1.9 Å from the nearest part of the defect", "neighbours_in_r²SCAN": "1 Ga at 1.83 Å, 1 Al at 1.86 Å and 1 In at 2.10 Å", "Bader_charge_in_r²SCAN_e": -1.39, "against": "the line of O on the same kind of site in the perfect crystal", "shift_eV": {"r²SCAN": -0.15, "HSE06": -0.15, "PBEsol": -0.15}, "shift_from_the_mean_line_of_all_its_sites_eV": {"r²SCAN": -0.37, "HSE06": -0.38, "PBEsol": -0.37}, "agreement_between_methods": "The three methods agree on the sign. They span 0.00 eV, or 0% of their mean size.", "parts_in_r²SCAN_eV": {"initial_state": -0.27, "screening": 0.12}, "alignment_and_images_included_in_r²SCAN_eV": 0.06, "reference_sites_in_r²SCAN": [{"share": 0.33, "neighbours": "4 Ga at 1.87 to 2.08 Å", "Bader_charge_e": -1.31, "shift_from_the_mean_eV": 0.1}, {"share": 0.33, "neighbours": "3 Ga at 1.84 to 1.94 Å", "Bader_charge_e": -1.3, "shift_from_the_mean_eV": 0.12}, {"is_this_atom's": true, "share": 0.33, "neighbours": "3 Ga at 1.84 to 1.94 Å", "Bader_charge_e": -1.3, "shift_from_the_mean_eV": -0.22}]}], "structure_in_r²SCAN": {"shape": "One Al lies on a 6-fold site of Ga, with 6 O at 1.86 to 2.00 Å. One In lies on a 6-fold site of Ga, with 6 O at 2.07 to 2.21 Å. Those two atoms are 3.08 Å apart. The site of Ga that holds Al is of kind 2 of 2, which has 6 O at 1.94 to 2.07 Å in the perfect crystal. The site of Ga that holds In is of kind 2 of 2, which has 6 O at 1.94 to 2.07 Å in the perfect crystal.", "largest_force_eV_per_Å": 0.02, "triplet_above_the_closed_shell_at_this_structure_and_k_point_eV": 3.62, "nearest_and_most_shifted_atoms": {"columns": "atom, x, y and z (Å from the defect's middle), Bader charge (e), and initial-state shift (eV; Al 2p, Ga 2p, In 3d and O 1s) from its own site in the perfect crystal, or for one of the defect's own atoms from its reference", "rows": ["Al1 0.003 -1.539 0.035 +2.53 -0.05", "In2 -0.003 1.540 -0.035 +1.97 +0.02", "O3 0.376 -0.179 -1.184 -1.39 -0.27", "O4 0.323 -2.981 -1.117 -1.40 -0.19", "O5 -1.859 -1.488 -0.302 -1.39 -0.11", "O6 1.856 -1.509 0.674 -1.39 -0.14", "O7 -0.169 -2.971 1.386 -1.39 -0.09", "O8 -0.153 -0.113 1.426 -1.38 -0.12", "O9 -2.050 1.554 -0.361 -1.30 -0.14", "O10 0.418 3.219 -1.223 -1.29 -0.08", "O11 1.999 1.547 0.752 -1.31 -0.03", "O12 -0.145 3.165 1.453 -1.31 -0.03", "Ga13 0.007 -4.528 0.007 +2.00 -0.01", "Ga14 1.733 -3.004 2.090 +2.00 +0.00", "Ga15 0.003 4.643 0.011 +2.00 -0.03", "Ga16 1.745 0.014 2.109 +1.99 +0.03", "O17 -1.088 1.547 -3.157 -1.30 +0.14"]}, "references": {"Al_Ga(0)": "One Al lies on a 6-fold site of Ga, with 6 O at 1.88 to 2.00 Å. The site of Ga that holds Al is of kind 2 of 2, which has 6 O at 1.94 to 2.07 Å in the perfect crystal.", "In_Ga(0)": "One In lies on a 6-fold site of Ga, with 6 O at 2.07 to 2.20 Å. The site of Ga that holds In is of kind 2 of 2, which has 6 O at 1.94 to 2.07 Å in the perfect crystal."}, "primitive_cell_Å": ["0.0000 3.0398 0.0000", "-1.3888 0.0000 5.6410", "6.1283 -1.5199 0.0022"], "supercell_matrix": [[-2, -2, -1], [-4, 1, 0], [1, -1, -2]], "nearest_image_Å": 12.6}, "run_times": ["r²SCAN relaxation in VASP, with core levels and a triplet's single point, 3 runs (170 atoms): 1,436 to 2,228 s each on 16 vCPUs (AMD EPYC, Intel Xeon).", "r²SCAN relaxation of the perfect cell in VASP, with core levels (170 atoms): 1,010 s on 16 vCPUs (AMD EPYC).", "r²SCAN single point in VASP, and its Bader charges in critic2, 4 runs (170 atoms): 459 to 876 s each on 16 vCPUs (AMD EPYC, Intel Xeon).", "r²SCAN single points without a core hole and with each, in VASP, from a semilocal warm-up, 4 runs (170 atoms): 685 to 1,488 s each on 16 vCPUs (AMD EPYC).", "HSE06 single point without a core hole, in VASP, from a semilocal warm-up, 4 runs (170 atoms): 2,395 to 2,979 s each on 16 vCPUs (AMD EPYC).", "HSE06 single point with a core hole, in VASP, from a semilocal warm-up, 8 runs (170 atoms): 2,339 to 3,707 s each on 16 vCPUs (AMD EPYC, Intel Xeon).", "PBEsol single points without a core hole and with each, in VASP, from a semilocal warm-up, 4 runs (170 atoms): 481 to 769 s each on 16 vCPUs (AMD EPYC).", "PBEsol single point without a core hole, in VASP, from a semilocal warm-up (170 atoms): 371 s on 16 vCPUs (AMD EPYC)."]}